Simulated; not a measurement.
{"material": "amorphous Ti₃₆Hf₃₂Nb₃₂ oxide", "family": "optical oxide films and glasses", "design": {"base": "Ti", "second": "Nb", "second_percent": 32, "third": "Hf", "third_percent": 32, "fourth": null, "fourth_percent": 0}, "nominal_atomic_percent": {"Hf": 10.13, "Nb": 10.13, "O": 68.35, "Ti": 11.39}, "method": "One cell of this glass, which learned potentials quenched from the melt and DFT then relaxed. One cell's values scatter about the glass's. Springs kept the hot anions from pairing. So fast a quench leaves more disorder than a real glass has, and the composition may really crystallise or unmix. VASP then calculated the cells in r²SCAN+rVV10 at one k-point, without spin. A cell counts as relaxed if no force is over 0.15 eV/Å. A learned potential proposes how the ions follow a strain or a field, and directions in which it slides are pinned. That can leave one cell's modulus a fifth too high. The moduli are Voigt's averages, an upper bound. Neighbours are counted within 1.32 times the cation's usual distance to its three nearest anions, and their means are over the cations. The mean bond length averages each kind of bond's median. The formation energy is from the elements' crystals and molecules, whose runs had their own cutoff and k-meshes, with no correction. The electrons' responses are plain r²SCAN's. The spectrum is of independent electrons on a finer mesh, with the empty bands raised by HSE06's shift. Tauc's line is fitted where α is 30,000 to 200,000 per cm, and no gap is given where it ends well below the cells' lowest transitions. The index is at 633 nm, from ε∞ in a finite field, with that spectrum's dispersion.", "check_against_measurements": {"summary": "Against measurements on dense films and bulk glasses of oxides and oxynitrides, this method's mean error, and its root-mean-square error in a change, were: density 1% low and 5% (45 cases); Young's modulus 18% low and 21% (29 cases); index 1% high and 3% (34 cases); dielectric constant κ 3% low and 37% (76 cases); Tauc gap 13% low and 23% (31 cases, and 1 with no value). Over amorphous materials of all sorts, they were 1% high and 2% for 50 bond lengths, and 1% high and 13% for 53 coordination numbers. No formation energy or thermal conductivity was compared.", "properties": {"density": {"bar": "met", "least_change_taken_as_resolved": "12%"}, "Young's modulus": {"bar": "missed, with an error in a change of 21% (23% among films), against a bar of 11% and 64% for predicting no change", "least_change_taken_as_resolved": "26%"}, "refractive index": {"bar": "missed, with an error in a change of 4.1% among films, against a bar of 3.5% and 19% for predicting no change", "least_change_taken_as_resolved": "7%"}, "dielectric constant κ": {"bar": "missed, with an error in a change of 37% (45% among films), against a bar of 15% and 90% for predicting no change", "least_change_taken_as_resolved": "57%"}, "Tauc gap": {"bar": "missed, with an error in a change of 23%, against a bar of 9% and 39% for predicting no change", "least_change_taken_as_resolved": "26%"}, "mean bond length": {"bar": "missed, with an error in a change of 2.7% among films, against a bar of 2% and 22% for predicting no change", "least_change_taken_as_resolved": "4%"}, "mean coordination number": {"bar": "missed, with an error in a change of 13% (15% among films), against a bar of 10% and 69% for predicting no change", "least_change_taken_as_resolved": "17%"}}}, "atoms_in_the_cell": {"Hf": 10, "Nb": 10, "O": 67, "Ti": 11}, "density_g_per_cm3": 5.903, "youngs_modulus_gpa": 106.988, "mean_coordination": 5.968, "mean_bond_length_angstrom": 2.02, "formation_energy_ev_per_atom": -3.256, "bulk_modulus_gpa": 76.986, "shear_modulus_gpa": 42.175, "failures": [], "structure_from_the_learned_potential": {"cubic_cell_side_angstrom": 10.682, "positions_angstrom": {"Hf": [[3.977, 7.43, 0.992], [4.712, 4.352, 8.026], [7.431, 6.459, 3.013], [6.57, 0.012, 4.998], [8.41, 2.861, 3.733], [6.733, 6.265, 10.445], [3.291, 1.836, 6.117], [5.815, 1.132, 8.204], [3.693, 9.215, 5.874], [3.462, 1.704, 10.285]], "Nb": [[1.956, 5.693, 6.781], [3.606, 9.887, 2.864], [9.745, 8.671, 5.163], [2.913, 2.294, 2.853], [0.452, 6.059, 10.334], [6.643, 6.62, 6.441], [8.617, 3.918, 0.405], [8.208, 9.552, 7.937], [8.913, 9.045, 0.713], [4.1, 7.643, 8.45]], "O": [[3.727, 6.76, 2.868], [8.068, 5.31, 6.734], [4.937, 9.281, 1.504], [10.606, 7.786, 0.149], [3.49, 9.361, 8.034], [8.018, 9.399, 4.686], [7.581, 1.768, 8.84], [7.827, 8.062, 10.154], [1.107, 1.772, 2.751], [7.154, 4.292, 10.025], [2.746, 7.899, 9.959], [5.298, 2.692, 6.722], [1.927, 5.47, 4.844], [0.52, 6.603, 3.065], [2.123, 6.051, 0.85], [8.149, 5.634, 1.277], [7.992, 7.816, 7.262], [9.625, 3.343, 8.123], [5.253, 8.035, 6.837], [1.473, 2.36, 5.48], [4.973, 2.811, 9.248], [0.281, 1.249, 7.86], [6.911, 4.477, 3.876], [2.942, 3.983, 6.946], [9.059, 1.038, 3.023], [4.928, 0.24, 6.334], [8.935, 6.904, 4.407], [5.093, 9.556, 4.177], [9.208, 5.792, 9.478], [0.072, 9.706, 3.99], [9.197, 10.294, 9.36], [4.621, 5.523, 0.087], [3.318, 5.862, 8.367], [6.456, 9.862, 8.762], [7.494, 10.318, 0.854], [9.686, 4.373, 3.748], [2.35, 4.152, 2.458], [4.028, 3.225, 4.365], [6.379, 7.019, 4.689], [5.083, 0.495, 10.166], [7.429, 0.235, 6.812], [3.205, 1.391, 8.15], [2.042, 0.236, 10.078], [6.054, 6.931, 1.608], [2.469, 8.883, 1.552], [5.391, 5.075, 6.144], [4.101, 2.897, 1.334], [10.536, 4.662, 0.627], [2.245, 10.627, 6.28], [9.762, 9.677, 6.724], [2.455, 3.517, 10.106], [10.59, 10.108, 1.098], [5.269, 7.961, 10.024], [2.807, 7.379, 6.567], [3.214, 0.748, 1.652], [6.636, 1.954, 4.454], [3.456, 0.884, 4.098], [8.515, 8.141, 2.191], [9.303, 2.234, 5.484], [0.159, 7.212, 5.907], [2.635, 8.991, 4.153], [5.871, 6.099, 8.413], [9.678, 2.291, 10.602], [0.913, 9.197, 8.782], [7.889, 3.01, 1.774], [0.763, 5.799, 8.431], [0.127, 4.649, 6.315]], "Ti": [[1.421, 9.213, 10.55], [5.663, 3.607, 4.972], [10.613, 0.36, 2.731], [3.245, 4.454, 0.68], [9.355, 1.591, 9.046], [10.461, 5.803, 4.548], [1.724, 10.661, 8.083], [2.179, 5.923, 3.069], [9.53, 5.105, 7.797], [10.678, 2.64, 6.459], [6.036, 9.7, 10.664]]}}, "structure_relaxed_by_dft": {"cubic_cell_side_angstrom": 10.665, "positions_angstrom": {"Hf": [[4.011, 7.423, 1.009], [4.711, 4.366, 8.023], [7.465, 6.415, 2.983], [6.576, 0.032, 5.042], [8.373, 2.845, 3.692], [6.753, 6.271, 10.403], [3.297, 1.856, 6.124], [5.803, 1.147, 8.216], [3.707, 9.219, 5.884], [3.428, 1.726, 10.277]], "Nb": [[1.941, 5.71, 6.784], [3.612, 9.885, 2.887], [9.702, 8.654, 5.221], [2.87, 2.291, 2.869], [0.441, 6.006, 10.322], [6.614, 6.617, 6.378], [8.561, 3.858, 0.344], [8.184, 9.471, 8.002], [8.938, 9.027, 0.662], [4.114, 7.636, 8.463]], "O": [[3.739, 6.724, 2.86], [8.005, 5.254, 6.699], [4.947, 9.275, 1.534], [10.615, 7.763, 0.116], [3.522, 9.37, 8.034], [8.029, 9.407, 4.693], [7.578, 1.766, 8.869], [7.895, 8.059, 10.008], [1.07, 1.761, 2.764], [7.11, 4.298, 9.941], [2.797, 7.893, 9.949], [5.307, 2.719, 6.737], [1.922, 5.471, 4.847], [0.511, 6.615, 3.067], [2.104, 6.048, 0.844], [8.127, 5.578, 1.23], [8.007, 7.792, 7.153], [9.594, 3.329, 8.081], [5.266, 8.041, 6.811], [1.486, 2.358, 5.437], [4.943, 2.821, 9.25], [0.298, 1.25, 7.827], [6.877, 4.462, 3.847], [2.933, 3.984, 6.944], [9.01, 1.004, 3.016], [4.928, 0.273, 6.356], [8.921, 6.921, 4.408], [5.098, 9.57, 4.206], [9.19, 5.772, 9.436], [0.051, 9.677, 4.032], [9.22, 10.273, 9.374], [4.617, 5.533, 0.072], [3.311, 5.868, 8.355], [6.434, 9.864, 8.779], [7.504, 10.292, 0.836], [9.579, 4.423, 3.712], [2.322, 4.149, 2.466], [4.018, 3.219, 4.374], [6.368, 7.006, 4.622], [5.055, 0.531, 10.178], [7.432, 0.194, 6.853], [3.196, 1.397, 8.155], [2.029, 0.233, 10.078], [6.078, 6.926, 1.587], [2.484, 8.871, 1.543], [5.329, 5.104, 6.12], [4.066, 2.905, 1.344], [10.472, 4.626, 0.63], [2.255, 10.629, 6.275], [9.739, 9.656, 6.788], [2.432, 3.549, 10.079], [10.587, 10.076, 1.113], [5.307, 7.967, 10.023], [2.799, 7.397, 6.574], [3.192, 0.755, 1.665], [6.638, 1.965, 4.486], [3.459, 0.888, 4.107], [8.524, 8.084, 2.116], [9.303, 2.233, 5.43], [0.126, 7.128, 5.98], [2.643, 8.97, 4.152], [5.857, 6.128, 8.389], [9.704, 2.261, 10.57], [0.957, 9.159, 8.766], [7.834, 2.963, 1.725], [0.769, 5.748, 8.42], [0.117, 4.615, 6.282]], "Ti": [[1.447, 9.194, 10.559], [5.65, 3.622, 4.972], [10.578, 0.33, 2.758], [3.241, 4.464, 0.681], [9.362, 1.568, 9.015], [10.434, 5.794, 4.548], [1.732, 10.639, 8.073], [2.167, 5.917, 3.075], [9.488, 5.089, 7.745], [0.009, 2.626, 6.421], [6.007, 9.732, 0.006]]}}, "run_times": ["melt and quench on the learned potential PET-MAD-S 1.6 (with VASP's single points, to correct its pressure), 6 runs (98 to 101 atoms): 7,208 to 10,035 s each on 4 vCPUs (AMD EPYC).", "r²SCAN+rVV10 relaxation in VASP, 6 runs (98 to 101 atoms): 419 to 1,645 s each on 16 vCPUs (AMD EPYC, Intel Xeon).", "r²SCAN response to a field in VASP, 4 runs (98 to 101 atoms): 1,884 to 4,020 s each on 16 vCPUs (AMD EPYC).", "r²SCAN+rVV10 force constants in VASP, 4 runs (98 to 101 atoms): 965 to 1,736 s each on 16 vCPUs (AMD EPYC).", "r²SCAN+rVV10 elastic constants in VASP, 5 runs (98 to 101 atoms): 1,101 to 1,565 s each on 16 vCPUs (AMD EPYC).", "HSE06 levels in VASP, 4 runs (98 to 101 atoms): 274 to 378 s each on 16 vCPUs (AMD EPYC).", "r²SCAN optical spectrum in VASP, 4 runs (98 to 101 atoms): 695 to 952 s each on 16 vCPUs (AMD EPYC, Intel Xeon).", "r²SCAN+rVV10 elastic constants in VASP, with no result: 2,477 s on 16 vCPUs (AMD EPYC)."]}